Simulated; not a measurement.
{"formula": "Mg4P6N12S", "space_group": "I-43m", "property": "vacancy", "of": {"defect": "Mg vacancy", "charge": 0}, "method": {"name": "r²SCAN supercell, relaxed in a fixed cell", "program": "dft", "known_error": "In 25 pure metals the vacancy's energy was 0.3 eV from the measured one on average and up to 1.1 eV off, and five vacancies other than O's in compounds with a gap were 0.2 to 1.1 eV too low; no alloy or metallic compound was checked, and of magnetic compounds only two oxides, whose O vacancies were 0.3 and 0.9 eV too high."}, "notes": ["It is in a supercell of 92 atoms that repeats every 11.7 Å.", "In the compound the chemical potential of Mg is at most its element's, and wherever it is lower, the vacancy costs less by as much.", "Only the neutral defect was calculated, though in a crystal with a gap a charged one may cost less.", "The remaining notes are on the crystal's structure and ground state.", "The gap in r²SCAN is typically 20 to 30% too narrow, by our tests."], "caution": "Some of these results are doubtful; see the notes after them.", "structure": {"cell": {"a": 8.285}, "sites": [["Mg", "8c", 0.1713, 0.1713, 0.1713], ["P", "12d", 0.25, 0.5, 0], ["N", "24g", 0.1428, 0.1428, 0.4173], ["S", "2a", 0, 0, 0]], "relaxed_in": "r²SCAN", "starting_structure": "a measured one from the Crystallography Open Database"}, "values": {"formation_energy_with_its_atom_put_in_its_element_eV": 8.08, "the_same_with_no_atom_moved_eV": 8.33, "element_as": "hcp Mg (space group P6_3/mmc)", "change_of_net_moment_muB": null}, "ground_state": {"method": "r²SCAN", "program": "dft", "energy_above_hull_meV_per_atom": 0, "magnetic_order": "none"}, "notes_on_the_results": {"notes": ["Relaxing moves the nearest atoms: 3 N by 0.05 Å outwards; 1 S by 0.20 Å outwards.", "It has a moment of 0.47 μB. This cell's electrons don't divide between the spins in whole numbers, as a lone defect's would, so its moment is unsure. The crystal's gap in r²SCAN is 5.52 eV, and the vacancy leaves 1.0 electrons in it, about 0.4 eV above the valence band, and 2.0 empty states in it, about 0.4 eV above the valence band. Further filled levels lie up to about 0.2 eV above the valence band.", "Many real oxides, nitrides and halides trap a hole on one or two anions beside a cation's vacancy, and a functional without exact exchange tends to spread it. So such a vacancy's empty levels may lie much deeper in the gap, and nothing here shows that it is a shallow acceptor.", "A learned potential (PET-OMat) gave DFT its first guess, and found no other low minimum by pushing the atoms around this vacancy. Two further starting structures for DFT had a new bond between two of the vacancy's anions. Those gave no clearly lower form. Also relaxed: the same site from a starting structure with bonded anions, 1.06 eV higher (its largest move is S's 1.73 Å, its shortest new contact is N–S at 1.85 Å and its highest filled level lies about 1.2 eV above the valence band)."]}, "run_times": {"this_property": ["The learned potential PET-OMat, relaxations of a supercell with a vacancy (91 atoms, 1 defect position): 2.0 min on 16 vCPUs (AMD EPYC).", "r²SCAN relaxation in a fixed cell, 6 runs (2×2×2 k-mesh): from 16 s (92 atoms, 4 steps) to 69 s (91 atoms, spin-polarised, 6 steps) on 16 vCPUs (AMD EPYC), summing to 4.0 min.", "r²SCAN single point, 12 runs (91 atoms, spin-polarised): from 26 s to 80 s (both of those: 2×2×2 k-mesh) on 16 vCPUs (AMD EPYC), summing to 7.8 min.", "r²SCAN single point (23 atoms, 4×4×4 k-mesh): 10 s on 4 vCPUs (AMD EPYC).", "r²SCAN single point (23 atoms, 32 k-points): 11 s on 4 vCPUs (AMD EPYC).", "Together these used 3.7 vCPU-hours.", "Its runs, timed or not, include those on the perfect crystal, but not any shared ones behind its element's energy."]}}